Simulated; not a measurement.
{"subject": "Diffusion of one B adatom on Ta(100)", "series": ["Adatoms on Ta(100), in which the adatom changes", "B adatoms on metals' bcc (100) faces, in which the substrate's metal changes"], "substrate": "The cell has Ta₉₆ and one adatom, in 13.18 × 13.18 Å at 90°, and is 23.7 Å high. It was cut from the bcc crystal (a = 3.294 Å in r²SCAN+rVV10), and its lowest 32 atoms are held. The clean slab was relaxed in each semilocal method, also from one random shake, which found nothing lower by over 0.02 eV. No other reconstruction was tried, whatever the real face does.", "method": {"r²SCAN+rVV10": "Plane-wave PAW in the DFT code, with a cutoff of 450 eV (the middle of a smooth one), 3 × 3 k-points centred on Γ, Gaussian smearing of 0.15 eV extrapolated to zero, and a dipole correction. Sites and saddles were run without spin, unless a test of each found a lower magnetic state. Each site and saddle is converged to 0.03 eV/Å on DFT's own forces, and each saddle's DFT curvature along its path is negative or nearly zero, unless a doubt says otherwise. Forces had an SCF tolerance of 1e-6 eV an atom, which is looser than the default. Each energy had the default, and the program's search for lower electronic states.", "PBEsol": "Converged in the same way at its own lattice constant (-0.4%), with a cutoff of 420 eV. Its points began at r²SCAN+rVV10's, and it had no search of its own for other sites or paths.", "RPBE": "Converged in the same way at its own lattice constant (+1.4%), with a cutoff of 420 eV. Its points began at r²SCAN+rVV10's, and it had no search of its own for other sites or paths.", "search": "The learned potential PET-MAD-S v1.6.0, corrected to this case's 15 r²SCAN+rVV10 points, proposed the structures. From 5 unlike places it found 2 sites and traced 1 path between sites. Exchange with the surface's atoms isn't covered. Every energy here is DFT's, but which sites a saddle joins, and the stability of each point in other directions, rest on that corrected potential.", "left_out": "The energies have no zero-point or thermal part, and no spin–orbit coupling. The cell is neutral, and the surface has no defects but those named."}, "known_errors": ["Against 87 measured barriers on flat faces, mostly of metals, r²SCAN+rVV10's median error is 26% (0.08 eV), more often too high than too low, which misses our mark of 20%. Between cases that share an adatom or a substrate and differ by over 0.1 eV, it has the right order in 169 of 186 pairs, with a mean error of 47% of the mean difference. The measurements have errors too, and those of different laboratories sometimes differ severalfold. On the 67 that all three have, the median errors are 25% in r²SCAN+rVV10, 26% in PBEsol and 19% in RPBE.", "Against 26 measured adsorption energies of metal atoms, nearly all on metals, r²SCAN+rVV10's median error is 26% (0.53 eV; always guessing the measured median gives 15%), and it binds too strongly in 21. That misses our mark of 10%.", "A harder search from other starts, begun on another potential, was made for 24 random cases of this sort. It changed none of 31 barriers by over 0.03 eV, and 2 more had a value in only one of the searches. Rearranged structures are only met by chance, and it met one over 0.1 eV below the usual search's lowest in 1 of those cases. In one its lowest site was 1.6 eV (20%) higher.", "In 15 random cases on flat metals, two more layers with a finer k-mesh and more vacuum changed barriers by a mean of 0.01 eV (2% of their mean size) and at most 0.03 eV, and adsorption energies by a mean of 0.04 eV (1% or less of their mean size) and at most 0.14 eV. In 1 case the larger cell gave no barrier. In one more the two cells' lowest sites were unlike structures, 2.8 eV apart.", "In 11 random cases on flat metals, a wider cell changed barriers by a mean of 0.01 eV (3% of their mean size) and at most 0.07 eV, and adsorption energies by a mean of 0.04 eV (1% of their mean size) and at most 0.11 eV. In one more the two cells' lowest sites were unlike structures, 1.1 eV apart."], "meanings": "An adsorption energy is from the clean slab and the free atom, and is negative where the atom binds. A barrier for hopping is the highest saddle on the lowest route that was found from the adatom's lowest site to a copy of it, less that site's energy. A structure counts as rearranged, and not as a site, if an atom of the slab has left its place, or if the adatom lies over 2 Å below where it would touch the slab from above (by covalent radii).", "energies_eV": {"barrier for hopping, in the easiest direction": {"r²SCAN+rVV10": 2.193, "PBEsol": 2.136, "RPBE": 2.01}, "adsorption energy": {"r²SCAN+rVV10": -7.598, "PBEsol": -7.834, "RPBE": -6.997}}, "agreement_between_methods": ["The barrier for hopping spans 0.183 eV among these 3 methods, or 9% of their mean size.", "The adsorption energy spans 0.837 eV among these 3 methods, or 11% of their mean size.", "They agree on the sign of each energy that more than one of them gives."], "rates_per_second": {"about": "At 25, 100, 250 and 400 °C, for crossing one copy of that saddle from the site that its barrier counts from, by transition-state theory with no tunnelling or recrossing. Every method takes r²SCAN+rVV10's prefactors, which treat the adatom alone, on a held slab, as a quantum harmonic oscillator. The prefactors haven't been checked against measurements, and an error of 0.1 eV in a barrier changes a rate 49-fold at 25 °C and 5.6-fold at 400 °C.", "hopping, in the easiest direction": {"prefactor": "1.6e13, 1.5e13, 1.4e13, 1.4e13 (from vibrations of 15.0, 15.2 and 15.3 THz at the site, and 11.8 and 21.3 THz across the saddle)", "r²SCAN+rVV10": "1.3e-24, 3.6e-17, 1.1e-8, 5.4e-4", "PBEsol": "1.2e-23, 2.1e-16, 3.8e-8, 1.5e-3", "RPBE": "1.7e-21, 1.1e-14, 6.3e-7, 1.3e-2", "fastest_over_slowest": "1.2e3, 3.0e2, 58, 23"}}, "routes_in_r²SCAN+rVV10": {"barrier for hopping, in the easiest direction": "Routes of this height span the whole plane. On the corrected potential one of them has 1 move, of 3.3 Å, and advances by (-3.3, 0.0) Å."}, "sites_and_saddles_in_r²SCAN+rVV10": {"lowest site": {"place": "a fourfold hollow", "nearest_neighbours_A": "4 Ta at 2.29, 1 Ta at 2.39", "height_over_the_clean_slab's_outermost_atom_A": 0.77, "most_displaced_atom_of_the_slab": "Ta, by 0.17 Å", "adatom's_Bader_charge_e": -1.54, "adatom's_Hirshfeld_moment_muB": 0.0, "change_in_the_work_function_eV": 0.04, "atoms_around_the_adatom_A": "B 0.00 0.00 0.00; Ta 1.55 1.55 -0.66; Ta -1.55 1.55 -0.66; Ta 1.55 -1.55 -0.66; Ta -1.55 -1.55 -0.66; Ta 0.00 0.00 -2.39; Ta -3.28 0.00 -2.21; Ta 0.00 3.28 -2.21; Ta 0.00 -3.28 -2.21; Ta 3.28 0.00 -2.21"}, "saddle of the hop": {"energy_over_the_lowest_site_eV": 2.193, "place": "a bridge", "nearest_neighbours_A": "2 Ta at 2.12, 1 Ta at 2.27, 1 Ta at 2.31", "height_over_the_clean_slab's_outermost_atom_A": 0.34, "most_displaced_atom_of_the_slab": "Ta, by 0.54 Å", "adatom's_Bader_charge_e": -1.31, "adatom's_Hirshfeld_moment_muB": 0.0, "change_in_the_work_function_eV": 0.07, "adatom's_rough_share_of_the_motion_along_the_path": 0.52, "atoms_around_the_adatom_A": "B 0.00 0.00 0.00; Ta -0.09 2.12 -0.09; Ta -0.08 -2.12 -0.09; Ta 1.54 0.00 -1.66; Ta -1.64 0.00 -1.63; Ta 3.23 1.67 -0.35; Ta 3.22 -1.68 -0.35; Ta -3.33 1.69 -0.35; Ta -3.33 -1.69 -0.35; Ta -0.05 1.64 -3.38; Ta -0.05 -1.64 -3.38; Ta 1.60 3.33 -1.82; Ta 1.61 -3.33 -1.82; Ta -1.72 -3.34 -1.83; Ta -1.72 3.34 -1.83"}}, "clean_surface": {"work_function_eV": {"r²SCAN+rVV10": 3.9, "PBEsol": 3.87, "RPBE": 3.62}, "top_layer's_d_band_centre_from_the_Fermi_level_eV": {"r²SCAN+rVV10": {"Ta": 0.92}}}, "free_atom": {"moment_muB": {"r²SCAN+rVV10": 1.0, "PBEsol": 1.0, "RPBE": 1.0}}, "run_times": ["r²SCAN+rVV10 relaxation of a bulk metal in the DFT code (1 atoms): 12 s on 8 vCPUs (AMD EPYC).", "r²SCAN+rVV10 relaxation of a clean slab (96 atoms): 1,426 s on 16 vCPUs (AMD EPYC).", "search for sites and paths on the learned potential PET-MAD-S v1.6.0 (97 atoms): 129 s on 8 vCPUs (Intel Xeon).", "r²SCAN+rVV10 single points that steer the search in the DFT code (97 atoms): 20 s on one H100.", "search for sites and paths on the learned potential PET-MAD-S v1.6.0, corrected to the DFT points so far, 2 runs (97 atoms): 152 to 274 s each on 8 vCPUs (AMD EPYC, Intel Xeon).", "r²SCAN+rVV10 points that settle a minimum, and its search for lower states, in the DFT code (97 atoms): 63 s on one H100.", "r²SCAN+rVV10 points that settle a saddle, and its search for lower states, in the DFT code (97 atoms): 160 s on one H100.", "r²SCAN+rVV10 single point of a clean slab, with the search for lower states, in the DFT code (96 atoms): 3,203 s on 16 vCPUs (AMD EPYC).", "r²SCAN+rVV10 states of a free atom in the DFT code (1 atoms): 117 s on 8 vCPUs (AMD EPYC).", "r²SCAN+rVV10 single points for the adatom's vibrations in the DFT code, 2 runs (97 atoms): 35 to 41 s each on one H100.", "PBEsol relaxation of a bulk metal in the DFT code (1 atoms): 8 s on 8 vCPUs (AMD EPYC).", "PBEsol relaxation of a clean slab, 2 runs (96 atoms): 50 to 502 s each on 16 vCPUs (AMD EPYC).", "PBEsol single point of a clean slab, with the search for lower states, in the DFT code (96 atoms): 601 s on 16 vCPUs (AMD EPYC).", "PBEsol states of a free atom in the DFT code (1 atoms): 43 s on 8 vCPUs (AMD EPYC).", "PBEsol points that settle a minimum, and its search for lower states, in the DFT code (97 atoms): 55 s on one H100.", "PBEsol points that settle a saddle, and its search for lower states, in the DFT code (97 atoms): 51 s on one H100.", "RPBE relaxation of a bulk metal in the DFT code (1 atoms): 9 s on 8 vCPUs (AMD EPYC).", "RPBE relaxation of a clean slab, 2 runs (96 atoms): 108 to 612 s each on 16 vCPUs (AMD EPYC, Intel Xeon).", "RPBE single point of a clean slab, with the search for lower states, in the DFT code (96 atoms): 774 s on 16 vCPUs (Intel Xeon).", "RPBE states of a free atom in the DFT code (1 atoms): 189 s on 8 vCPUs (Intel Xeon).", "RPBE points that settle a minimum, and its search for lower states, in the DFT code (97 atoms): 44 s on one H100.", "RPBE points that settle a saddle, and its search for lower states, in the DFT code (97 atoms): 76 s on one H100."]}